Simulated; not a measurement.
{"formula": "Nb2Pd3Se8", "space_group": "Pbam", "property": "point defect", "of": {"defect": "interstitial Pd"}, "method": {"name": "HSE06 supercell at one k-point, with the atoms held where r²SCAN left them after a search in PBEsol, and corrected for its size", "program": "VASP 6.6.1, with our DFT code for the band gap and the permittivities, and pydefect 0.10.1 for the correction"}, "notes": ["Charges from +4 to 0 were calculated, in a supercell of 78 atoms whose images lie 10.8 Å apart. There, at one mean-value k-point, away from Γ, VASP relaxed twelve defect structures with PBEsol, and then, with r²SCAN, the best at each charge that the defect held. A relaxation stops, often at its first step in the second functional, once it is predicted to gain under 4 meV more in the first or 8 meV in the second, and that gain is counted. One that runs out of steps may have up to 50 meV left. The size correction (after Kumagai and Oba) uses a static permittivity of 12.9 to 19.2 by axis.", "Each charge's spin was chosen at a k-point that splits degenerate levels, and in PBEsol unless another came close there, so a higher one may be the true one. Only its likeliest places were calculated, so a lower one may have been missed. Only the nearest neighbours are listed, so longer bonds may be left out."], "values": {"host_band_gap_eV": 1.01, "stable_charges": [1, 0], "further_charges_may_be_stable": true, "transition_levels": [{"charges": "+1/0", "above_valence_band_eV": 0.51, "below_conduction_band_eV": 0.49}]}, "structure": {"cell": {"a": 11.029, "b": 15.384, "c": 3.592}, "sites": [["Pd", "2a", 0, 0, 0], ["Pd", "4g", 0.1398, 0.2776, 0], ["Nb", "4h", 0.2, 0.8776, 0.5], ["Se", "4g", 0.0316, 0.8427, 0], ["Se", "4g", 0.2227, 0.0011, 0], ["Se", "4h", 0.0672, 0.3756, 0.5], ["Se", "4h", 0.2341, 0.7131, 0.5]], "relaxed_in": "r²SCAN", "starting_structure": "a calculated one from the Materials Project"}, "ground_state": {"method": "r²SCAN", "program": "our DFT code", "energy_above_hull_meV_per_atom": 0, "magnetic_order": "none"}, "notes_on_the_results": {"notes": ["VASP then ran HSE06 on three of the defect's structures and on the perfect cell, with the atoms held. Those are the states that were stable in r²SCAN or might become so, with any other spin that lay lowest in PBEsol but that neither of the two could hold, and the hybrid hasn't tested any other charge. The valence-band top is the perfect cell's highest level, moved by r²SCAN's step from its k-point to the true top, and the gap of 1.0 eV is HSE06's by our DFT code.", "As the Fermi level rises through the gap, the defect's charge goes from +1 to 0. (+1/0) lies 0.51 eV above the valence-band top and 0.49 eV below the conduction-band bottom. No negative state was found to be stable in the gap.", "Counting from the valence-band top, the study from r²SCAN's energies, in the same gap, has (+1/0) at 0.19 eV.", "At a charge of +1, with one unpaired electron and 47% of the atoms' spin on one Pd, it has 5 Se at 2.51 to 2.78 Å and 1 Pd at 2.88 Å. At a charge of 0, it has 5 Se at 2.46 to 2.83 Å and 1 Pd at 2.87 Å.", "Where Pd has a partly filled d or f shell, its levels are less sure, since its structures and spins come from semilocal functionals, and a hybrid too can misplace such a shell. This method has missed carriers that trap themselves on low-spin Co in its oxides, so it may miss one on Pd here, and a level near a band edge may in truth be deeper. No run was made at a negative charge, since the search stops where PBEsol shows no level of the defect's own for more electrons, so such a state isn't ruled out. Not every starting structure settled in the search for a distortion that traps an electron at a charge of +2, so a lower state at a charge of +1 may have been missed.", "The remaining notes are on the crystal's structure and ground state.", "At its size, the gap in r²SCAN is typically 20 to 40% too narrow, by our tests, and can be under half the real one."], "on_the_method": {"known_error": "This sort of defect wasn't checked systematically, but donors' levels deeper than 0.1 eV were 0.3 eV from measured ones on average, and anion vacancies' 0.5 eV."}}, "run_times": {"this_property": ["Our DFT code, r²SCAN single point (26 atoms, 20 k-points): 37 s on 4 vCPUs (Intel Xeon).", "Our DFT code, HSE06 single point with band energies (26 atoms, 24 k-points, bands at 4 k-points): 7.4 min on 32 vCPUs (Intel Xeon).", "Our DFT code, HSE06 single point (26 atoms, 24 k-points): 7.0 min on 32 vCPUs (Intel Xeon).", "Our DFT code, r²SCAN single point with band energies (26 atoms, 32 k-points, bands at 4 k-points): 84 s on 4 vCPUs (Intel Xeon).", "Our DFT code, r²SCAN DFPT Γ-point phonons, permittivity and Born charges with their ground state (26 atoms, 72 k-points, further k-points of its own for the field's response): 11 min on 16 vCPUs (Intel Xeon).", "pydefect, finite-size charge corrections, 14 runs: 2 to 3 s each on 4 vCPUs (AMD EPYC), summing to 30 s.", "Its runs, timed or not, include those on the perfect crystal, and the semilocal search for the defect's structures."]}}